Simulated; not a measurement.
{"formula": "CaLa2RuO6", "space_group": "P2_1/c", "property": "orbital make-up of the electronic states", "method": {"name": "r²SCAN, with Löwdin's projections of the states", "program": "our DFT code", "known_error": "In our tests on 61 crystals, our DFT code and VASP agreed within 0.05 eV on a centre and 1 point on a share nine times in ten, but another choice of orbitals often changes a share by 10 to 60% of itself, and typically moves a centre by 0.1 eV, or by 0.3 for an early metal's d and 0.7 for a metal's p."}, "notes": ["Our DFT code projects the states on free atoms' orbitals, made orthogonal by Löwdin's method, and our own script averages over energy, so counts and shares are approximate.", "A shell's centre is the mean energy of the middle 80% of its filled states, over all its element's atoms, and its marks are the means around their 10% and 90% points. Its count includes its share of the bonds, so a formally empty shell has one too.", "What a shell has below the lowest energy that is counted, as in the 2s bands of N, O and F, is left out, so its count can be short.", "Energies are from the valence-band top, and states are counted down to −12 eV. A shell may have gaps between its marks, so its centre is a mean and needn't be a level. Weight in a distant band can pull a mark far out, and the centre too.", "The shares of the highest filled and the lowest empty state are means over any states that are degenerate with them. Those within 0.3 eV can differ, since a flatter band nearby can outweigh that state.", "The rest of the states lies in shells that aren't named, such as most elements' outer s, or in no orbital, as between the atoms. Most metals' empty p shells aren't projected on, so their neighbours' counts and shares take in part of that weight.", "The empty d shell of Ca is projected on for the shares, and not for the counts.", "The d shells of Ca and La are wide enough to take in part of the neighbours' states, so their weight in the filled states can be too high.", "The f shell of La is empty in the free atom, so its count is mixed in from other states, and its weight in the filled states depends much on the projection.", "The remaining notes are on the crystal's structure and ground state.", "r²SCAN can choose the wrong magnetic order, or give one to a crystal that really has none."], "caution": "The crystal's structure or ground state is in some doubt; see the notes after the results.", "values": {"filled_shells": {"La 5d": {"electrons_per_atom": 1.2, "centre_eV": -4.26, "lower_mark_eV": -5.9, "upper_mark_eV": -2.4}, "La 4f": {"electrons_per_atom": 0.2, "centre_eV": -3.31, "lower_mark_eV": -5.2, "upper_mark_eV": -1.4}, "Ru 4d": {"electrons_per_atom": 5.8, "centre_eV": -3.95, "lower_mark_eV": -6.2, "upper_mark_eV": -0.4}, "O 2p": {"electrons_per_atom": 4.9, "centre_eV": -3.83, "lower_mark_eV": -5.8, "upper_mark_eV": -2.3}}, "shares_within_0.3_eV_of_the_valence_band_top_percent": {"Ru 4d": 63, "O 2p": 28, "La 5d": 3, "La 4f": 2, "Ca 3d": 2, "the rest": 2}, "shares_within_0.3_eV_of_the_conduction_band_bottom_percent": {"Ru 4d": 70, "O 2p": 22, "La 5d": 3, "La 4f": 2, "Ca 3d": 1, "the rest": 2}, "shares_of_the_highest_filled_state_percent": {"Ru 4d": 61, "O 2p": 33, "La 4f": 2, "Ca 3d": 2, "La 5d": 1, "the rest": 2}, "shares_of_the_lowest_empty_state_percent": {"Ru 4d": 74, "O 2p": 15, "Ca 3d": 4, "La 5d": 3, "La 4f": 1, "the rest": 2}, "other_spins_edge_below_the_valence_band_top_eV": 0.6, "other_spins_edge_above_the_conduction_band_bottom_eV": 1.72, "top_and_bottom_have_opposite_spins": false}, "structure": {"cell": {"a": 5.694, "b": 5.899, "c": 9.863, "beta": 124.31}, "sites": [["Ca", "2a", 0, 0, 0], ["La", "4e", 0.2669, 0.0605, 0.7516], ["Ru", "2d", 0.5, 0, 0.5], ["O", "4e", 0.1579, 0.0364, 0.2677], ["O", "4e", 0.2638, 0.6811, 0.0503], ["O", "4e", 0.3821, 0.2137, 0.0628]], "relaxed_in": "r²SCAN", "starting_structure": "a calculated one from the Alexandria database"}, "ground_state": {"method": "r²SCAN", "program": "our DFT code", "energy_above_hull_meV_per_atom": 8, "magnetic_order": "ferromagnetic"}, "notes_on_the_results": {"notes": ["The remaining notes are on the crystal's structure and ground state.", "Without a U, the gap in r²SCAN of a compound with moments on an open d shell can be several times too narrow.", "The ground state leaves out spin–orbit coupling, which is strong on Ru, and can change or remove the moments, and with them the order and any gap."]}, "run_times": {"this_property": ["Our DFT code, r²SCAN single point with density of states, 2 runs (20 atoms, 100 k-points, 700-point k-mesh for the density of states, spin-polarised): 95 s to 2.0 min each on 16 vCPUs (AMD EPYC).", "Of these, the runs added for the analysis of the shells (methods run: r²SCAN) used 25 vCPU-minutes.", "Of these, the runs added for the analysis of the band edges (methods run: r²SCAN) used 31 vCPU-minutes.", "A calculation may also rest on runs that weren't added for it."]}}